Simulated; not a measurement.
{"formula": "LiLa2ReO6", "space_group": "P2_1/c", "property": "electronic permittivity and Born charges", "method": {"name": "HSE06 perturbation theory, with the ions held, on the structure from r²SCAN, in its magnetic order and averaged over that order's domains", "program": "dft", "known_error": "In our tests of HSE06 on 15 magnetic insulators, beside four in which it gave no value or didn't finish, the electronic permittivity was typically 6% from the measured one, and no crystal's mean error was much over 10%, except in two compounds of Eu, whose values were 20 and 51% too high, but no tested crystal had a moment on a 4d or 5d metal."}, "notes": ["The indices and the reflectance, at normal incidence, hold well below the gap and above the vibrations, and the polarisability is by Clausius and Mossotti's relation. A single permittivity is a mean over directions, and the single index and the reflectance follow from the mean electronic permittivity. The principal indices are listed lowest first, and the birefringence is their spread.", "Tensors have x along a and y in the plane of a and b, and a Born tensor is that of the atom at its site's listed position, with a row for each direction of the field. An element's sites are numbered in the structure's order.", "The structure's stability wasn't tested in HSE06.", "The values leave out spin–orbit coupling.", "The remaining notes are on the crystal's structure and ground state.", "The magnetic orders were compared without spin–orbit coupling, which is strong on Re, and can change which is lowest.", "r²SCAN can choose the wrong magnetic order, or give one to a crystal that really has none."], "caution": "Some of these results are doubtful; see the notes after them.", "values": {"electronic_permittivity": 4.73, "refractive_index": 2.17, "principal_refractive_indices": [2.15, 2.181, 2.191], "birefringence": 0.04, "reflectance_below_the_gap": 0.137, "electronic_polarisability_Å3_per_formula_unit": 16.5, "electronic_permittivity_tensor": [[4.66, 0, 0.07], [0, 4.76, 0], [0.07, 0, 4.76]], "born_charges_e": [{"site": "Li", "mean": 1.41, "tensor": [[1.35, 0.07, -0.12], [-0.1, 1.43, 0.03], [0.11, 0.01, 1.45]]}, {"site": "La", "mean": 4.25, "tensor": [[4.34, 0.23, 0.3], [0.28, 4.24, 0.24], [-0.15, 0.48, 4.16]]}, {"site": "Re", "mean": 5.17, "tensor": [[4.86, 0.59, -0.61], [1.16, 5.06, 0.06], [0.39, 0.37, 5.6]]}, {"site": "O1", "mean": -2.44, "tensor": [[-2.91, 0.24, -0.24], [0.19, -2.18, 0.21], [-0.37, 0.14, -2.24]]}, {"site": "O2", "mean": -2.57, "tensor": [[-2.16, -0.61, -0.35], [-0.58, -3.27, -0.59], [-0.34, -0.58, -2.26]]}, {"site": "O3", "mean": -2.53, "tensor": [[-2.37, 0.14, 0.65], [0.1, -2.03, 0.18], [0.62, 0.25, -3.18]]}]}, "structure": {"cell": {"a": 5.603, "b": 5.715, "c": 9.555, "beta": 125.19}, "sites": [["Li", "2a", 0, 0, 0], ["La", "4e", 0.2337, 0.0508, 0.747], ["Re", "2d", 0.5, 0, 0.5], ["O", "4e", 0.1653, 0.1995, 0.4541], ["O", "4e", 0.2637, 0.7224, 0.4551], ["O", "4e", 0.3449, 0.0192, 0.259]], "relaxed_in": "r²SCAN", "starting_structure": "a calculated one from the Materials Project"}, "ground_state": {"method": "r²SCAN", "program": "dft", "energy_above_hull_meV_per_atom": 35, "magnetic_order": "antiferromagnetic"}, "notes_on_the_results": {"notes": ["Where the gap without exact exchange is narrow or closed, as it is here, HSE06's electronic permittivity can be far off.", "The remaining notes are on the crystal's structure and ground state.", "Without a U, the gap in r²SCAN of a compound with moments on an open d shell can be several times too narrow."]}, "run_times": {"this_property": ["HSE06 single point (40 atoms, 16 k-points, spin-polarised): 3.6 min on 16 vCPUs (Intel Xeon).", "HSE06 DFPT permittivity and Born charges with their ground state (40 atoms, 16 k-points, further k-points of its own for the field's response, spin-polarised): 29 min on 32 vCPUs (Intel Xeon).", "Together these used 16 vCPU-hours."]}}